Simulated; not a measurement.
{"formula": "NaC4N3", "space_group": "P-1", "property": "orbital make-up of the electronic states", "method": {"name": "r²SCAN, with Löwdin's projections of the states", "program": "our DFT code", "known_error": "In our tests on 61 crystals, our DFT code and VASP agreed within 0.05 eV on a centre and 1 point on a share nine times in ten, but another choice of orbitals often changes a share by 10 to 60% of itself, and typically moves a centre by 0.1 eV, or by 0.3 for an early metal's d and 0.7 for a metal's p."}, "notes": ["Our DFT code projects the states on free atoms' orbitals, made orthogonal by Löwdin's method, and our own script averages over energy, so counts and shares are approximate.", "A shell's centre is the mean energy of the middle 80% of its filled states, over all its element's atoms, and its marks are the means around their 10% and 90% points. Its count includes its share of the bonds, so a formally empty shell has one too.", "Energies are from the valence-band top, and states are counted down to −12 eV. A shell may have gaps between its marks, so its centre is a mean and needn't be a level. Weight in a distant band can pull a mark far out, and the centre too.", "The shares of the highest filled and the lowest empty state are means over any states that are degenerate with them. Those within 0.3 eV can differ, since a flatter band nearby can outweigh that state.", "The rest of the states lies in shells that aren't named, such as most elements' outer s, or in no orbital, as between the atoms. Most metals' empty p shells aren't projected on, so their neighbours' counts and shares take in part of that weight.", "The remaining notes are on the crystal's structure and ground state.", "The gap in r²SCAN is typically 20 to 30% too narrow, by our tests."], "caution": "Some of these results are doubtful; see the notes after them.", "values": {"filled_shells": {"C 2p": {"electrons_per_atom": 2.5, "centre_eV": -5.52, "lower_mark_eV": -10.1, "upper_mark_eV": -2.0}, "N 2p": {"electrons_per_atom": 3.6, "centre_eV": -3.78, "lower_mark_eV": -5.0, "upper_mark_eV": -1.5}}, "shares_within_0.3_eV_of_the_valence_band_top_percent": {"N 2p": 57, "C 2p": 42, "the rest": 1}, "shares_within_0.3_eV_of_the_conduction_band_bottom_percent": {"C 2p": 45, "N 2p": 43, "the rest": 12}, "shares_of_the_highest_filled_state_percent": {"N 2p": 57, "C 2p": 42, "the rest": 1}, "shares_of_the_lowest_empty_state_percent": {"C 2p": 46, "N 2p": 40, "the rest": 14}}, "structure": {"cell": {"a": 3.693, "b": 7.672, "c": 9.248, "alpha": 73.89, "beta": 90, "gamma": 80.22}, "sites": [["Na", "2i", 0.1792, 0.1517, 0.3409], ["C", "2i", 0.2345, 0.2299, 0.9494], ["C", "2i", 0.2516, 0.1825, 0.7003], ["C", "2i", 0.2871, 0.2926, 0.7945], ["C", "2i", 0.3585, 0.4706, 0.7334], ["N", "2i", 0.1901, 0.182, 0.0774], ["N", "2i", 0.2235, 0.0913, 0.6206], ["N", "2i", 0.4161, 0.6196, 0.684]], "relaxed_in": "r²SCAN", "starting_structure": "a calculated one from the Materials Project"}, "ground_state": {"method": "r²SCAN", "program": "our DFT code", "energy_above_hull_meV_per_atom": 304, "magnetic_order": "none"}, "notes_on_the_results": {"notes": ["What a shell has below the lowest energy that is counted, as in the 2s bands of N, O and F, is left out, so its count can be short. That limit may run through a band here, so the marks and centres of C 2p may depend on it."]}, "run_times": {"this_property": ["Our DFT code, r²SCAN single point with density of states (16 atoms, 84 k-points, 840-point k-mesh for the density of states): 36 s on 16 vCPUs (AMD EPYC)."]}}